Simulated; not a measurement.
{"formula": "K2RuTe3O12", "space_group": "R-3m", "property": "refractive index and optical absorption", "method": {"name": "r²SCAN by independent particles, moved to HSE06's gap, without excitons, local fields, phonons or spin–orbit coupling", "program": "dft", "known_error": "We have no test on magnets, and in our tests on 54 other crystals with direct gaps over 1.2 eV, it missed the refractive index measured below the gap by 3% on average."}, "notes": ["Spin–orbit coupling, which is left out, may change the gap and this spectrum.", "The onsets share the error of HSE06's gap. In our one test on a magnet of a 4d or 5d metal HSE06's gap was about 2 eV wider than the measured one, and in 44 magnetic insulators of 3d metals it missed by 0.7 eV on average.", "The remaining notes are on the crystal's structure and ground state.", "The magnetic orders were compared without spin–orbit coupling, which is strong on Ru, and can change which is lowest.", "r²SCAN can choose the wrong magnetic order, or give one to a crystal that really has none."], "caution": "Some of these results are doubtful; see the notes after them.", "structure": {"cell": {"a": 7.216, "c": 17.121}, "sites": [["K", "6c", 0, 0, 0.3699], ["Ru", "3a", 0, 0, 0], ["Te", "9d", 0.5, 0, 0.5], ["O", "18h", 0.1312, 0.8688, 0.1903], ["O", "18h", 0.1356, 0.8644, 0.9414]], "relaxed_in": "r²SCAN", "starting_structure": "a guess, made by putting other elements into another crystal's structure, and relaxing or resizing it with learned potentials"}, "values": {"refractive_index_at_long_wavelengths": 2.03, "electronic_permittivity": 4.13, "refractive_index_at_589_nm": 2.16, "refractive_index_at_589_nm_by_polarisation": {"across c": 2.06, "along c": 2.35}, "birefringence_at_long_wavelengths": 0.174, "birefringence_at_589_nm": 0.289, "abbe_number": null, "onset_of_direct_absorption_at_1_per_μm_eV": 2.37, "onset_above_band_gap_eV": 0.06, "onset_of_direct_absorption_at_10_per_μm_eV": 3.01, "direct_absorption_at_589_nm_per_μm": 0, "efficiency_of_an_ideal_solar_cell_0.5_μm_thick_by_direct_absorption_percent": 9.4}, "ground_state": {"method": "r²SCAN", "program": "dft", "energy_above_hull_meV_per_atom": 0, "magnetic_order": "antiferromagnetic"}, "notes_on_the_results": {"notes": ["Every transition is moved up by 1.37 eV, which makes the least direct gap 2.33 eV, as in HSE06. The band gap in HSE06 is 2.31 eV, and without phonons nothing is absorbed between the two.", "The transition across r²SCAN's least direct gap is forbidden or nearly so: its Kane energy 2|p|²/m is under 0.01 eV. No transition at that point up to 3.0 eV higher has a mean Kane energy of 1 eV.", "The polarisations' onsets lie close together: their spread, from where one reaches 1 per μm to where all do, is 0.01 eV.", "Up to 9 eV, the mean ε₂, smoothed by 0.1 eV, has peaks of 2.9 at 3.1 eV, 2.8 at 4.1 eV, 2.7 at 6.6 eV and 2.7 at 7.2 eV.", "The mean index rises by 0.1189 from 656 to 486 nm, for an Abbe number of 9.8, which doesn't count, since the crystal absorbs at or near those wavelengths.", "Sunlight (AM1.5G) offers 8.8 mA/cm² above the band gap of 2.31 eV, of which a film 500 nm thick on a mirror, with no reflection at its front, absorbs 5.1. With only the radiative loss of a perfect absorber with that gap, a film's efficiency would be 9.4%. That is as uncertain as the absorption near the edge.", "The shift exceeds the gap that it corrects, so the strength of the absorption near the edge is uncertain. Where that absorption is strong, the index is uncertain too, even at long wavelengths. In a magnet one shift for all transitions is crude, and those within an ion's own shell, which colour many such crystals, are missing. If p, d or f levels of Te form a band edge, spin–orbit coupling mixes them, which can brighten a weak or forbidden transition, though not one that parity forbids.", "The remaining notes are on the crystal's structure and ground state.", "Without a U, the gap in r²SCAN of a compound with moments on an open d shell can be several times too narrow."]}, "run_times": {"this_property": ["HSE06 single point with band energies (36 atoms, 16 k-points, bands at 3 k-points, spin-polarised): 54 s on 16 vCPUs (AMD EPYC).", "r²SCAN single point with independent-particle optics (36 atoms, 98 k-points, 273 bands, k·p interpolation between the k-points, spin-polarised): 2.6 min on 16 vCPUs (Intel Xeon).", "r²SCAN single point with independent-particle optics (36 atoms, 98 k-points, 1 k-point for the optics, 57 empty bands, spin-polarised): 17 s on 16 vCPUs (AMD EPYC).", "Together these used 61 vCPU-minutes."]}}